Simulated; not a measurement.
{"formula": "CuMnSbS4", "space_group": "Imma", "property": "orbital make-up of the electronic states", "method": {"name": "r²SCAN, with Löwdin's projections of the states", "program": "our DFT code", "known_error": "In our tests on 61 crystals, our DFT code and VASP agreed within 0.05 eV on a centre and 1 point on a share nine times in ten, but another choice of orbitals often changes a share by 10 to 60% of itself, and typically moves a centre by 0.1 eV, or by 0.3 for an early metal's d and 0.7 for a metal's p."}, "notes": ["Our DFT code projects the states on free atoms' orbitals, made orthogonal by Löwdin's method, and our own script averages over energy, so counts and shares are approximate.", "A shell's centre is the mean energy of the middle 80% of its filled states, over all its element's atoms, and its marks are the means around their 10% and 90% points. Its count includes its share of the bonds, so a formally empty shell has one too.", "Energies are from the Fermi level, and states are counted down to −12 eV, or −17 for Sb 5s, Sb 5p and S 3p. A shell may have gaps between its marks, so its centre is a mean and needn't be a level. Weight in a distant band can pull a mark far out, and the centre too.", "Densities of states are of both spins, and are converged to about 5%, except beside narrow peaks and in dips. Those at the Fermi level are averaged over about 0.1 eV, so beside a steep edge they take in its tail.", "The rest of the states lies in shells that aren't named, such as most elements' outer s, or in no orbital, as between the atoms. Most metals' empty p shells aren't projected on, so their neighbours' counts and shares take in part of that weight.", "These states are calculated without spin–orbit coupling, which would split Sb 5p.", "The remaining notes are on the crystal's structure and ground state.", "Without a U, r²SCAN can turn an insulating sulfide or selenide with moments into a metal, as r²SCAN did GaV₄S₈ in our tests, though most such metals had no gap in HSE06 either.", "r²SCAN can give a metal moments that are too large, or that the real one lacks, and can choose the wrong order."], "structure": {"cell": {"a": 7.172, "b": 7.283, "c": 10.529}, "sites": [["Cu", "4e", 0, 0.25, 0.6414], ["Mn", "4c", 0.25, 0.25, 0.25], ["Sb", "4a", 0, 0, 0], ["S", "8h", 0, 0.0168, 0.2458], ["S", "8i", 0.2398, 0.25, 0.4941]], "relaxed_in": "r²SCAN", "starting_structure": "a calculated one from the Alexandria database"}, "values": {"filled_shells": {"Cu 3d": {"electrons_per_atom": 9.7, "centre_eV": -2.35, "lower_mark_eV": -4.1, "upper_mark_eV": -1.2}, "Mn 3d": {"electrons_per_atom": 5.3, "centre_eV": -3.37, "lower_mark_eV": -4.9, "upper_mark_eV": -1.3}, "Sb 5s": {"electrons_per_atom": 1.7, "centre_eV": -9.82, "lower_mark_eV": -15.1, "upper_mark_eV": -2.0}, "Sb 5p": {"electrons_per_atom": 2.4, "centre_eV": null, "lower_mark_eV": null, "upper_mark_eV": -2.7}, "S 3p": {"electrons_per_atom": 4.7, "centre_eV": -3.73, "lower_mark_eV": -6.2, "upper_mark_eV": -1.2}}, "states_at_the_fermi_level_per_eV_per_atom": 0.37, "mean_states_per_eV_per_atom_in_ranges_from_the_fermi_level": {"−1.5 to 0 eV": 0.53, "−0.3 to 0 eV": 0.41, "0 to 0.3 eV": 0.45, "0 to 1.5 eV": 0.2}, "shares_at_the_fermi_level_percent": {"S 3p": 57, "Mn 3d": 19, "Sb 5s": 9, "Cu 3d": 9, "Sb 5p": 1, "the rest": 4}, "states_at_the_fermi_level_per_eV_per_atom_of_its_element": {"Cu 3d": 0.23, "Mn 3d": 0.5, "Sb 5s": 0.24, "Sb 5p": 0.034, "S 3p": 0.37}}, "ground_state": {"method": "r²SCAN", "program": "our DFT code", "energy_above_hull_meV_per_atom": 43, "magnetic_order": "ferromagnetic"}, "notes_on_the_results": {"notes": ["Part of Sb 5p lies far down, among the s bands, which pull its lower mark down to −13.9 eV, and can pull its centre too, which comes out at −6.58 eV, so neither is given as a value.", "Within 1.5 eV of the Fermi level the density of states, per eV and atom and averaged over about 0.1 eV, is highest (0.88) at −1.45 eV. Within 1.5 eV of the Fermi level it is lowest (0.004) at +1.10 eV."]}, "run_times": {"this_property": ["Our DFT code, r²SCAN single point with density of states (14 atoms, 7×7×7 k-mesh, 13×13×13 k-mesh for the density of states, spin-polarised): 2.0 min on 16 vCPUs (AMD EPYC)."]}}